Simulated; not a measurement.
{"formula": "BiBO3", "space_group": "P2_1/c", "property": "dielectric response", "method": {"name": "r²SCAN perturbation theory, at 0 K", "program": "dft", "known_error": "In our tests of r²SCAN on salts of Pb or Bi, without spin–orbit coupling, the static permittivity was typically 17% from the measured one and up to 68% (12 crystals), and no electronic permittivity under 10 was compared with a measurement."}, "notes": ["The indices and the reflectance, at normal incidence, hold well below the gap and above the vibrations, and the polarisability is by Clausius and Mossotti's relation. A single permittivity is a mean over directions, and the single index and the reflectance follow from the mean electronic permittivity. The principal indices are listed lowest first, and the birefringence is their spread.", "Tensors have x along a and y in the plane of a and b, and a Born tensor is that of the atom at its site's listed position, with a row for each direction of the field. An element's sites are numbered in the structure's order.", "The listed frequencies are harmonic, at Γ and transverse, with each degenerate set given once. Stability away from Γ wasn't calculated.", "The remaining notes are on the crystal's structure and ground state.", "With spin–orbit coupling a gap in r²SCAN is usually too narrow, so it needn't be nearer the real one than the gap without."], "structure": {"cell": {"a": 6.616, "b": 5.052, "c": 8.321, "beta": 109.25}, "sites": [["Bi", "4e", 0.2414, 0.2395, 0.1237], ["B", "4e", 0.2895, 0.7472, 0.8878], ["O", "4e", 0.1651, 0.6229, 0.4663], ["O", "4e", 0.2614, 0.0223, 0.363], ["O", "4e", 0.4296, 0.615, 0.3281]], "relaxed_in": "r²SCAN", "starting_structure": "a measured one from the Crystallography Open Database"}, "values": {"static_permittivity": 17.2, "electronic_permittivity": 4.2, "ionic_permittivity": 13.0, "refractive_index": 2.05, "principal_refractive_indices": [1.996, 2.054, 2.095], "birefringence": 0.099, "reflectance_below_the_gap": 0.118, "electronic_polarisability_Å3_per_formula_unit": 8.08, "static_permittivity_tensor": [[16.3, 0, 1.3], [0, 11.9, 0], [1.3, 0, 23.5]], "electronic_permittivity_tensor": [[4.24, 0, -0.2], [0, 4.22, 0], [-0.2, 0, 4.13]], "born_charges_e": [{"site": "Bi", "mean": 4.41, "tensor": [[4.31, 0.64, 0.07], [0.45, 4.03, 0.01], [0.1, -0.04, 4.88]]}, {"site": "B", "mean": 2.31, "tensor": [[2.7, 0.33, -1.16], [-0.03, 3.27, 0.4], [-1.13, 0.52, 0.96]]}, {"site": "O1", "mean": -2.24, "tensor": [[-2.67, -0.1, 0.24], [-0.52, -2.36, 0.95], [0.43, 1.15, -1.69]]}, {"site": "O2", "mean": -2.33, "tensor": [[-1.2, -0.01, 0.78], [0.12, -3.02, 0.32], [0.58, 0.68, -2.77]]}, {"site": "O3", "mean": -2.15, "tensor": [[-3.14, 0.09, 0.07], [0.08, -1.92, -0.66], [0.02, -0.62, -1.39]]}], "infrared_active_frequencies_cm-1": [77, 79, 107, 116, 145, 152, 178, 189, 200, 226, 233, 237, 308, 365, 419, 571, 575, 622, 634, 718, 728, 935, 938, 1192, 1213, 1245, 1271], "permittivity_that_each_adds": [0.06, 1.52, 0.09, 3.22, 0.19, 0.04, 2.26, 1.02, 0.2, 0.53, 1.5, 1.1, 0.09, 0.23, 0.18, 0.0, 0.03, 0.03, 0.01, 0.1, 0.0, 0.0, 0.0, 0.32, 0.22, 0.11, 0.0], "other_optical_frequencies_cm-1": [56, 61, 88, 93, 99, 130, 141, 141, 171, 176, 203, 228, 251, 286, 293, 338, 351, 391, 576, 589, 621, 635, 726, 733, 940, 942, 1218, 1224, 1232, 1253], "highest_polar_longitudinal_frequency_cm-1": 1355}, "ground_state": {"method": "r²SCAN", "program": "dft", "energy_above_hull_meV_per_atom": 0, "magnetic_order": "none"}, "notes_on_the_results": {"notes": ["Of the 13.0 that the ions add to the mean permittivity, 3.22 comes from the vibration at 116 cm⁻¹ (kinetic energy 70% O and 22% Bi), 2.26 from that at 178 cm⁻¹ (82% O) and 1.52 from that at 79 cm⁻¹ (84% Bi and 14% O). The polar vibrations' mean frequency, weighted by what each adds and taken over inverse squares, is 139 cm⁻¹.", "The lowest optical vibration's kinetic energy is 93% Bi, and the highest one's 74% B and 25% O.", "The structure's symmetry forbids piezoelectricity.", "The remaining notes are on the crystal's structure and ground state.", "Without spin–orbit coupling, a wide gap in r²SCAN of an oxide of Bi is typically within about 10% of the measured edge of absorption."]}, "run_times": {"this_property": ["r²SCAN DFPT Γ-point phonons, permittivity and Born charges with their ground state (20 atoms, 36 k-points, further k-points of its own for the field's response): 41 s on 16 vCPUs (AMD EPYC)."]}}